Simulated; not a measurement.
{"material": "amorphous SiO₂/largely crystalline HfO₂ with an oxide layer of 75% B and 25% Hg", "family": "dipole layers between amorphous silica and largely crystalline hafnia", "design": {"dopant": "Hg", "codopant": "B", "share": 75}, "added_cations_1e14_per_cm2": {"B": 5.44, "Hg": 1.81}, "method": "Learned potentials made this structure. NEP89 quenched the two films, and PET-MAD relaxed them, and then, with every mass set to 25 u, melted the middle of the stack at 5000 K, held it at 3200 K for 4.5 ps, cooled it to 1400 K in 9 ps and then to 100 K, and relaxed it. r²SCAN at 500 eV (PAW, Γ point, dipole correction) then relaxed it for up to 12 steps, towards 0.12 eV/Å. Atoms tagged 0 stayed where the potentials put them, and those tagged 2 moved as one body. The undoped stacks' and crystalline oxides' values were calculated beforehand in the DFT code, with the same PAW files. A threshold shift is the vacuum step of a blank, which is the same stack with a layer of HfO₂, less this stack's.", "check_against_measurements": "This method missed its check: for six elements, differences between mean shifts were 0.32 V off, where 0.25 was allowed and predicting no change gives 0.44. That supports a large change's direction, and not its size. The other quantities are unchecked. No measured shift was compared for B. No measured shift was compared for Hg.", "limits": "There is no silicon channel, gate metal or fixed charge, and the layer was put at the interface by hand. The potentials have no explicit long-range electrostatics. PET-MAD's energies favour large dipoles more than r²SCAN's do, so it probably exaggerates differences between layers. The slab's free faces can set its gap. The melt's height is fixed by an assumed volume for each oxide, which the added thickness mostly repeats.", "note": "This is one small glass. Its step scatters from glass to glass by 0.6 to 1.2 V, depending on the layer, so only the mean of many is a prediction. A state's shares are as the DFT code divides it among the atoms, and another division would give other shares.", "zero_of_the_shifts": "The blank only adds HfO₂ to HfO₂, which should shift nothing, yet its vacuum step lies 0.26 ± 0.05 V from that of the stack with no layer, for an unknown cause. So the zero of these shifts is unsure by about that much, and those from the blank were mostly more negative than the measured ones.", "threshold_shift_of_all_cells_V": {"mean": -0.563, "standard_error": 0.1, "cells": 96, "mean_from_the_stack_with_no_layer": -0.303}, "r2SCAN": {"vacuum_step_hafnia_less_silica_eV": -0.431, "slab_gap_eV": 2.111, "highest_filled_state_shares": {"O": 0.94, "Si": 0.0, "Hf": 0.06, "B": 0.0, "Hg": 0.0}, "lowest_empty_state_shares": {"O": 0.47, "Si": 0.01, "Hf": 0.01, "B": 0.02, "Hg": 0.48}, "threshold_shift_V": -1.031, "largest_force_left_eV_per_angstrom": 0.114, "dopants": {"B": {"effective_coordination_number": 2.96, "oxygen_bond_angstrom": 1.374, "share_of_its_oxygens_on_Si": 0.12, "share_of_its_oxygens_on_Hf": 0.76}, "Hg": {"effective_coordination_number": 3.02, "oxygen_bond_angstrom": 2.116, "share_of_its_oxygens_on_Si": 0.29, "share_of_its_oxygens_on_Hf": 0.57}}, "Si_O_Si_bridges": 47, "oxygens_on_one_Si": 3, "O_O_bonds": 0}, "structure_from_the_learned_potentials": {"cell_angstrom": [10.5, 10.5, 29.0], "elements": "O Si O O O O O O O O O O O Si Si Si O O Si Si O O O O Si Si O Si Si O Si O Si O O O O Si O Si Si O O O Si O O O O O Si O O O O O O O Si O Si O Si O O Si Si Si Si O O O Hf O O Hf Hf O O O O O O O O O O O O Hf O O O Hf O Hf O O O O O O Hf O Hf O O Hf Hf Hf O O Hf O O O Hf Hf O O O O Hf O Hf Hf O Hf O Hf O Hf O O Hf Hf O O O Hf O O O Hf B B O B O B O O O O O O O O O B B Hg Hg", "tags": "0110011100010000110011011111000110010011100000101001011000011110001100111112112222211121222111121121222111221121222211221121212211222112221112121111111111111111111", "positions_angstrom": [[9.02, 7.674, 6.221], [9.011, 8.921, 12.063], [3.3, 7.252, 11.024], [6.569, 7.898, 8.831], [5.704, 0.952, 7.873], [1.572, 8.706, 12.663], [6.808, 6.164, 13.336], [2.608, 1.725, 9.896], [7.184, 9.766, 6.283], [5.627, 4.313, 5.655], [6.888, 3.154, 7.54], [1.278, 3.147, 11.738], [9.786, 10.264, 6.181], [10.114, 6.482, 6.559], [3.222, 9.884, 6.501], [6.782, 3.162, 5.912], [9.724, 7.77, 12.978], [10.116, 10.078, 11.705], [4.653, 4.762, 6.921], [9.652, 3.538, 6.196], [5.859, 6.108, 10.648], [0.729, 7.247, 10.799], [3.261, 10.345, 8.053], [5.689, 2.658, 9.923], [5.917, 5.512, 12.17], [2.082, 6.729, 10.061], [1.818, 9.771, 10.224], [0.688, 7.257, 12.459], [9.175, 4.836, 8.818], [6.327, 1.685, 5.421], [5.993, 0.391, 6.349], [6.912, 10.125, 10.218], [1.24, 9.971, 11.737], [0.166, 2.249, 6.054], [3.303, 5.57, 6.496], [0.076, 5.42, 12.309], [5.41, 5.811, 7.887], [2.508, 6.942, 6.913], [6.352, 1.38, 12.112], [5.524, 2.621, 11.526], [7.685, 8.882, 9.496], [2.224, 7.022, 8.506], [3.272, 8.268, 6.421], [9.987, 6.098, 8.151], [8.67, 9.215, 6.712], [1.891, 0.118, 5.88], [8.498, 8.169, 10.707], [4.352, 3.371, 7.757], [6.228, 3.931, 12.12], [10.084, 5.055, 5.749], [0.534, 0.724, 6.583], [9.869, 4.272, 10.161], [1.067, 7.062, 6.202], [1.987, 0.788, 12.314], [9.322, 0.965, 17.677], [8.748, 9.251, 8.333], [8.274, 3.358, 5.34], [9.363, 3.619, 7.779], [5.638, 2.512, 8.346], [3.949, 2.589, 11.941], [6.535, 10.317, 11.795], [4.395, 5.678, 12.817], [0.677, 4.484, 11.059], [4.597, 10.316, 5.781], [0.81, 0.624, 8.213], [6.348, 6.304, 9.087], [2.492, 2.081, 11.483], [3.457, 6.99, 12.623], [2.168, 0.381, 9.103], [7.698, 5.417, 9.082], [7.735, 9.683, 12.699], [1.935, 5.111, 10.258], [7.18, 7.5, 18.204], [6.431, 8.418, 15.258], [1.948, 3.4, 18.069], [2.068, 0.731, 23.228], [2.128, 10.138, 19.553], [3.112, 1.81, 16.083], [3.817, 7.13, 23.659], [3.816, 9.937, 23.6], [7.315, 9.939, 23.608], [7.318, 1.88, 23.658], [3.817, 4.688, 23.605], [7.342, 8.743, 19.983], [5.013, 6.41, 18.561], [7.452, 3.639, 19.997], [9.057, 4.734, 21.652], [2.002, 6.477, 13.257], [9.066, 7.456, 21.844], [9.066, 0.734, 23.23], [5.566, 9.982, 21.646], [9.509, 3.957, 17.911], [10.039, 3.513, 15.722], [5.462, 10.234, 19.426], [0.37, 8.734, 19.839], [2.067, 5.982, 23.232], [7.201, 0.766, 19.613], [7.021, 6.19, 16.623], [9.056, 9.983, 21.646], [7.741, 0.355, 15.964], [7.315, 4.69, 23.613], [5.566, 4.734, 21.651], [5.568, 0.733, 23.232], [4.762, 10.27, 14.412], [5.749, 4.62, 19.475], [0.461, 5.979, 19.746], [3.817, 1.878, 23.658], [0.318, 3.319, 22.132], [9.01, 5.1, 19.592], [3.844, 2.331, 17.968], [2.065, 4.73, 21.65], [5.781, 8.976, 17.797], [3.819, 8.568, 22.129], [2.068, 2.203, 21.84], [5.567, 7.455, 21.846], [2.064, 9.979, 21.645], [0.569, 7.374, 18.284], [0.257, 2.2, 18.439], [0.315, 9.938, 23.598], [0.318, 7.13, 23.658], [0.292, 3.502, 20.044], [3.718, 1.006, 19.581], [0.318, 8.567, 22.128], [9.139, 6.872, 18.345], [7.317, 3.324, 22.135], [8.839, 10.259, 19.574], [7.318, 7.132, 23.66], [3.818, 3.319, 22.132], [8.518, 9.322, 17.681], [2.01, 4.704, 19.57], [0.319, 1.879, 23.657], [9.066, 5.984, 23.235], [5.569, 2.206, 21.846], [7.222, 6.059, 19.629], [5.898, 10.164, 16.077], [5.568, 5.983, 23.236], [9.067, 2.207, 21.844], [0.316, 4.688, 23.603], [2.048, 8.932, 17.857], [5.93, 6.637, 15.136], [2.64, 6.254, 18.272], [2.067, 7.453, 21.842], [0.323, 5.572, 16.755], [7.317, 8.572, 22.132], [4.673, 9.364, 13.437], [2.297, 0.826, 16.442], [3.832, 3.802, 19.987], [10.113, 4.415, 16.758], [4.122, 8.077, 13.639], [8.533, 0.05, 17.003], [4.09, 6.454, 16.335], [0.261, 0.818, 19.842], [5.178, 0.837, 17.567], [0.788, 8.067, 16.184], [1.964, 10.165, 15.776], [5.152, 9.549, 12.152], [1.771, 0.918, 17.768], [5.242, 3.672, 17.818], [3.782, 8.974, 20.021], [1.604, 9.087, 16.544], [3.938, 6.404, 17.744], [10.288, 4.409, 14.01], [2.048, 6.139, 15.571]]}, "structure_after_r2SCAN": {"cell_angstrom": [10.5, 10.5, 29.0], "elements": "O Si O O O O O O O O O O O Si Si Si O O Si Si O O O O Si Si O Si Si O Si O Si O O O O Si O Si Si O O O Si O O O O O Si O O O O O O O Si O Si O Si O O Si Si Si Si O O O Hf O O Hf Hf O O O O O O O O O O O O Hf O O O Hf O Hf O O O O O O Hf O Hf O O Hf Hf Hf O O Hf O O O Hf Hf O O O O Hf O Hf Hf O Hf O Hf O Hf O O Hf Hf O O O Hf O O O Hf B B O B O B O O O O O O O O O B B Hg Hg", "tags": "0110011100010000110011011111000110010011100000101001011000011110001100111112112222211121222111121121222111221121222211221121212211222112221112121111111111111111111", "positions_angstrom": [[9.02, 7.674, 6.221], [9.013, 8.919, 12.058], [3.315, 7.245, 11.0], [6.569, 7.898, 8.831], [5.704, 0.952, 7.873], [1.572, 8.71, 12.651], [6.86, 6.168, 13.259], [2.594, 1.734, 9.888], [7.184, 9.766, 6.283], [5.627, 4.313, 5.655], [6.888, 3.154, 7.54], [1.276, 3.164, 11.734], [9.786, 10.264, 6.181], [10.114, 6.482, 6.559], [3.222, 9.884, 6.501], [6.782, 3.162, 5.912], [9.732, 7.776, 12.972], [10.114, 10.073, 11.682], [4.653, 4.762, 6.921], [9.652, 3.538, 6.196], [5.835, 6.091, 10.626], [0.735, 7.265, 10.78], [3.261, 10.345, 8.053], [5.682, 2.651, 9.92], [5.924, 5.504, 12.147], [2.086, 6.732, 10.059], [1.829, 9.776, 10.224], [0.694, 7.266, 12.442], [9.175, 4.836, 8.818], [6.327, 1.685, 5.421], [5.993, 0.391, 6.349], [6.929, 10.136, 10.198], [1.236, 9.975, 11.732], [0.166, 2.249, 6.054], [3.303, 5.57, 6.496], [0.059, 5.449, 12.265], [5.41, 5.811, 7.887], [2.508, 6.942, 6.913], [6.336, 1.37, 12.1], [5.511, 2.617, 11.523], [7.687, 8.879, 9.496], [2.224, 7.022, 8.506], [3.272, 8.268, 6.421], [9.987, 6.098, 8.151], [8.67, 9.215, 6.712], [1.891, 0.118, 5.88], [8.492, 8.161, 10.706], [4.352, 3.371, 7.757], [6.22, 3.922, 12.113], [10.084, 5.055, 5.749], [0.534, 0.724, 6.583], [9.867, 4.257, 10.151], [1.067, 7.062, 6.202], [1.973, 0.798, 12.305], [9.401, 0.969, 17.582], [8.748, 9.251, 8.333], [8.274, 3.358, 5.34], [9.363, 3.619, 7.779], [5.638, 2.512, 8.346], [3.937, 2.596, 11.934], [6.538, 10.312, 11.773], [4.415, 5.686, 12.811], [0.673, 4.492, 11.045], [4.597, 10.316, 5.781], [0.81, 0.624, 8.213], [6.348, 6.304, 9.087], [2.479, 2.089, 11.477], [3.462, 6.985, 12.601], [2.168, 0.381, 9.103], [7.698, 5.417, 9.082], [7.739, 9.693, 12.682], [1.927, 5.114, 10.24], [7.282, 7.486, 18.129], [6.458, 8.405, 15.175], [2.035, 3.372, 17.966], [2.176, 0.7, 23.137], [2.227, 10.107, 19.463], [3.221, 1.768, 16.011], [3.925, 7.099, 23.569], [3.924, 9.906, 23.51], [7.423, 9.908, 23.517], [7.426, 1.849, 23.568], [3.925, 4.656, 23.515], [7.46, 8.716, 19.89], [5.112, 6.38, 18.476], [7.554, 3.621, 19.897], [9.165, 4.703, 21.561], [2.007, 6.468, 13.207], [9.174, 7.424, 21.754], [9.174, 0.702, 23.14], [5.674, 9.951, 21.556], [9.592, 3.934, 17.851], [10.015, 3.485, 15.646], [5.554, 10.216, 19.35], [0.463, 8.713, 19.746], [2.175, 5.951, 23.142], [7.305, 0.741, 19.544], [7.124, 6.169, 16.548], [9.164, 9.952, 21.556], [7.797, 0.344, 15.901], [7.423, 4.659, 23.523], [5.674, 4.703, 21.56], [5.676, 0.701, 23.141], [4.807, 10.269, 14.35], [5.855, 4.596, 19.388], [0.565, 5.954, 19.627], [3.925, 1.847, 23.567], [0.426, 3.287, 22.042], [9.104, 5.084, 19.518], [3.943, 2.322, 17.9], [2.173, 4.698, 21.559], [5.881, 8.964, 17.716], [3.927, 8.537, 22.039], [2.176, 2.172, 21.75], [5.675, 7.424, 21.756], [2.172, 9.947, 21.554], [0.633, 7.362, 18.196], [0.347, 2.175, 18.351], [0.423, 9.906, 23.507], [0.426, 7.099, 23.567], [0.405, 3.477, 19.956], [3.796, 0.986, 19.504], [0.426, 8.536, 22.038], [9.225, 6.842, 18.247], [7.425, 3.292, 22.044], [8.945, 10.242, 19.494], [7.426, 7.1, 23.57], [3.926, 3.288, 22.041], [8.642, 9.307, 17.585], [2.105, 4.67, 19.478], [0.427, 1.848, 23.566], [9.174, 5.953, 23.145], [5.677, 2.174, 21.756], [7.317, 6.043, 19.55], [5.958, 10.154, 16.012], [5.676, 5.952, 23.146], [9.175, 2.176, 21.754], [0.424, 4.657, 23.513], [2.17, 8.892, 17.77], [6.017, 6.609, 15.089], [2.745, 6.205, 18.172], [2.175, 7.421, 21.752], [0.377, 5.53, 16.642], [7.425, 8.541, 22.042], [4.686, 9.356, 13.391], [2.4, 0.786, 16.365], [3.932, 3.764, 19.878], [10.151, 4.383, 16.678], [4.107, 8.09, 13.598], [8.616, 0.042, 16.921], [4.189, 6.433, 16.25], [0.352, 0.801, 19.762], [5.274, 0.826, 17.509], [0.927, 8.012, 16.086], [2.081, 10.123, 15.694], [5.163, 9.521, 12.097], [1.842, 0.877, 17.674], [5.342, 3.655, 17.72], [3.888, 8.954, 19.928], [1.731, 9.038, 16.456], [4.04, 6.374, 17.659], [10.244, 4.413, 13.952], [2.149, 6.05, 15.551]]}, "run_times": ["melt and quench of 2 cells with the learned potential PET-MAD, 64 runs (163 atoms): 2,008 to 6,392 s each on 4 vCPUs (AMD EPYC, Intel Xeon).", "r²SCAN relaxation, 120 runs (163 atoms): 135 to 1,587 s each on 16 vCPUs (AMD EPYC, Intel Xeon).", "HSE06 single point, 3 runs (163 atoms): 745 to 1,022 s each on 16 vCPUs (Intel Xeon)."]}